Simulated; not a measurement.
{"formula": "TlErS2", "space_group": "R-3m", "property": "Bader charges", "method": {"name": "r²SCAN+rVV10, with Bader's analysis of the density", "program": "our DFT code", "known_error": "In our tests on ten compounds of lanthanides with 4f in the core, our DFT code's charge on the lanthanide was 0.03 to 0.08 e higher than VASP's, and no other element's differed by more."}, "notes": ["A Bader charge is not an oxidation state: in a salt it's usually smaller, and in an alloy it also counts how the atoms share the space.", "Our own script averages the atoms' charges, and gives any maximum of the density on a bond between two like atoms of a non-metal or metalloid to those atoms.", "The values leave out spin–orbit coupling.", "The remaining notes are on the crystal's structure and ground state.", "Er is calculated as trivalent, with its 4f electrons held in the core, so their moment and levels are left out. Its PAW file is pslibrary's, regenerated with an added f projector that was set by agreement with VASP.", "The gap in r²SCAN+rVV10 is typically 20 to 30% too narrow, by our tests.", "With spin–orbit coupling a gap in r²SCAN+rVV10 is usually too narrow, so it needn't be nearer the real one than the gap without.", "The ground state's values with spin–orbit coupling are our DFT code's without it, plus the changes that VASP finds in r²SCAN, since our DFT code can't add it with our PAW files that hold 4f electrons in the core."], "caution": "The crystal's structure or ground state is in some doubt; see the notes after the results.", "values": {"mean_charges_e": {"Tl": 0.62, "Er": 1.96, "S": -1.29}, "mean_basin_volumes_Å3": {"Tl": 28.9, "Er": 14.8, "S": 28.4}}, "structure": {"cell": {"a": 3.945, "c": 22.391}, "sites": [["Tl", "3a", 0, 0, 0], ["Er", "3b", 0, 0, 0.5], ["S", "6c", 0, 0, 0.2326]], "relaxed_in": "r²SCAN+rVV10", "starting_structure": "a measured one from the Crystallography Open Database"}, "ground_state": {"method": "r²SCAN+rVV10", "program": "our DFT code", "energy_above_hull_meV_per_atom": 0, "magnetic_order_without_4f_moments": "none"}, "notes_on_the_results": {"notes": ["The remaining notes are on the crystal's structure and ground state.", "The ground state's band edges weren't searched for again with spin–orbit coupling, so its gap with that may be too wide."]}, "run_times": {"this_property": ["Our DFT code, r²SCAN+rVV10 single point with Bader charges (4 atoms, 400 k-points): 8 s on 4 vCPUs (AMD EPYC)."]}}